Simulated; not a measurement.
{"formula": "Sr3Au3Zn8", "space_group": "C2/m", "property": "electric field gradients and quadrupole couplings", "method": {"name": "r²SCAN", "program": "dft", "known_error": "These runs use's own PAW data, which differ from the ground state's."}, "notes": ["The gradients are for atoms at rest. Vzz is the tensor's principal value of largest size. A coupling is the size of eQVzz/h, for the isotope's tabulated quadrupole moment Q (Stone, IAEA, INDC(NDS)-0833, 2021). A site's number counts its element's sites in the structure's order.", "Spin–orbit coupling is left out, which can move the gradients at and beside Au. In our tests it moved some heavy elements' by next to nothing, and Bi's in Bi₂Se₃ by over half."], "caution": "Some of these results are doubtful; see the notes after them.", "structure": {"cell": {"a": 16.424, "b": 4.446, "c": 9.443, "beta": 125.09}, "sites": [["Sr", "2a", 0, 0, 0], ["Sr", "4i", 0.2978, 0, 0.2935], ["Au", "2c", 0, 0, 0.5], ["Au", "4i", 0.3448, 0, 0.9827], ["Zn", "4i", 0.1294, 0, 0.4159], ["Zn", "4i", 0.1291, 0, 0.8434], ["Zn", "4i", 0.3334, 0, 0.6808], ["Zn", "4i", 0.4949, 0, 0.6894]], "relaxed_in": "r²SCAN", "starting_structure": "a calculated one from the Alexandria database"}, "values": {"sites": {"Sr1": {"Vzz_1e21_V_per_m2": -2.78, "asymmetry": 0.93, "isotope": "87Sr", "quadrupole_coupling_size_MHz": 20.5, "highest_NQR_line_MHz": 3.16}, "Sr2": {"Vzz_1e21_V_per_m2": -2.71, "asymmetry": 0.84, "isotope": "87Sr", "quadrupole_coupling_size_MHz": 20.0, "highest_NQR_line_MHz": 3.13}, "Au1": {"Vzz_1e21_V_per_m2": -9.37, "asymmetry": 0.41, "Vzz_axis": "at 32° to its shortest bond (to Zn)", "isotope": "197Au", "quadrupole_coupling_size_MHz": 124, "highest_NQR_line_MHz": 63.7}, "Au2": {"Vzz_1e21_V_per_m2": -21.8, "asymmetry": 0.52, "Vzz_axis": "at 58° to its shortest bond (to Zn)", "isotope": "197Au", "quadrupole_coupling_size_MHz": 289, "highest_NQR_line_MHz": 151}, "Zn1": {"Vzz_1e21_V_per_m2": 5.69, "asymmetry": 0.01, "isotope": "67Zn", "quadrupole_coupling_size_MHz": 16.8, "highest_NQR_line_MHz": 5.03}, "Zn2": {"Vzz_1e21_V_per_m2": 6.02, "asymmetry": 0.1, "isotope": "67Zn", "quadrupole_coupling_size_MHz": 17.8, "highest_NQR_line_MHz": 5.32}, "Zn3": {"Vzz_1e21_V_per_m2": -3.97, "asymmetry": 0.91, "isotope": "67Zn", "quadrupole_coupling_size_MHz": 11.7, "highest_NQR_line_MHz": 3.14}, "Zn4": {"Vzz_1e21_V_per_m2": 3.22, "asymmetry": 0.94, "isotope": "67Zn", "quadrupole_coupling_size_MHz": 9.5, "highest_NQR_line_MHz": 2.54}}}, "ground_state": {"method": "r²SCAN", "program": "dft", "energy_above_hull_meV_per_atom": 49, "magnetic_order": "none"}, "notes_on_the_results": {"notes": ["At Au1, a coarser mesh of k-points changes the gradient by 12%.", "By Löwdin's projections in the DFT code, Au1's d orbitals hold 9.74 electrons, and dxy + dx²−y² − (dxz + dyz)/2 − dz² is +0.01, with z along the axis of Vzz; Au2's d orbitals hold 9.72 electrons, and dxy + dx²−y² − (dxz + dyz)/2 − dz² is +0.01, with z along the axis of Vzz. These counts move charge from anions to cations, so they compare only between sites with like neighbours, and to about 0.03 electron. A positive imbalance makes Vzz more positive, but uneven p orbitals, which aren't counted, often outweigh it.", "The gradient at Au1 and Au2 is less sure than the known error says. Those of linear gold(I) were 11 to 38% too small, and those of square-planar gold(III) up to 1.9 mm/s off, most of all where the measured one is near zero.", "At Sr1, Sr2, Zn1, Zn2, Zn3 and Zn4, a coarser mesh of k-points may change the gradient by up to a quarter, or by 0.04 × 10²¹ V/m² where it is small.", "Where the asymmetry is near 1, Vzz's sign and axis say little."]}, "run_times": {"this_property": ["r²SCAN single point with electric field gradients (14 atoms, 675 k-points): 24 s on 16 vCPUs (Intel Xeon).", "r²SCAN single point with electric field gradients on a coarser k-mesh as a check (14 atoms, 324 k-points): 1.9 min on 4 vCPUs (Intel Xeon).", "r²SCAN single point (14 atoms, 324 k-points): 26 s on 16 vCPUs (AMD EPYC).", "Together these used 21 vCPU-minutes."]}}